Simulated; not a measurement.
{"formula": "C14H15NO7", "space_group": "P2_1", "property": "Bader charges", "method": {"name": "r²SCAN+rVV10, with Bader's analysis of the density", "program": "our DFT code", "known_error": "In our tests on over 100 crystals, our DFT code's and VASP's mean charges of an element differed by 0.01 e in the median, and by about 0.3 e at most, in perchlorates, where our DFT code's match a calculation with all the electrons."}, "notes": ["Sites are numbered by element in the order of the structure's list, and are given only where an element's atoms differ by 0.05 e or more.", "A Bader charge is not an oxidation state: in a salt it's usually smaller, and in an alloy it also counts how the atoms share the space.", "Our own script averages the atoms' charges, and gives any maximum of the density on a bond between two like atoms of a non-metal or metalloid to those atoms.", "The remaining notes are on the crystal's structure and ground state.", "In a crystal of molecules, the gap in r²SCAN+rVV10 was typically 35 to 45% narrower than by G₀W₀ in our tests."], "values": {"mean_charges_e": {"C": 0.47, "H": 0.18, "O": -1.15, "N": -1.25}, "charges_of_unlike_sites_e": {"C1": -0.01, "C2": 0.04, "C3": 0.5, "C4": 0.01, "C5": 0.03, "C6": 0.49, "C7": 0.55, "C8": 1.26, "C9": 0.51, "C10": 0.46, "C11": 0.42, "C12": 0.85, "C13": 0.91, "C14": 0.54, "H1": 0.11, "H2": 0.62, "H3": 0.04, "H4": 0.04, "H5": 0.02, "H6": 0.09, "H7": 0.06, "H8": 0.06, "H9": 0.09, "H10": 0.12, "H11": 0.62, "H12": 0.04, "H13": 0.63, "H14": 0.09, "H15": 0.11, "O1": -1.18, "O2": -1.2, "O3": -1.19, "O4": -1.12, "O5": -1.12, "O6": -1.12, "O7": -1.12}, "mean_basin_volumes_Å3": {"C": 7.8, "H": 5.3, "O": 14.9, "N": 14.8}}, "structure": {"cell": {"a": 4.679, "b": 12.452, "c": 10.842, "beta": 95.41}, "sites": [["C", "2a", 0.0225, 0, 0.0715], ["C", "2a", 0.0201, 0.6889, 0.8696], ["C", "2a", 0.0657, 0.605, 0.3261], ["C", "2a", 0.1137, 0.0874, 0.1462], ["C", "2a", 0.2061, 0.509, 0.0205], ["C", "2a", 0.2419, 0.6962, 0.9609], ["C", "2a", 0.2854, 0.4292, 0.4024], ["C", "2a", 0.3425, 0.0744, 0.2451], ["C", "2a", 0.3346, 0.6085, 0.0339], ["C", "2a", 0.3395, 0.5477, 0.3725], ["C", "2a", 0.3322, 0.4823, 0.6304], ["C", "2a", 0.3598, 0.5992, 0.5877], ["C", "2a", 0.4108, 0.2519, 0.898], ["C", "2a", 0.4014, 0.3993, 0.535], ["H", "2a", 0.0485, 0.257, 0.1879], ["H", "2a", -0.0089, 0.7576, 0.3358], ["H", "2a", 0.0297, 0.061, 0.7552], ["H", "2a", 0.0873, 0.1025, 0.6038], ["H", "2a", 0.0524, 0.413, 0.3936], ["H", "2a", 0.1345, 0.9243, 0.0845], ["H", "2a", 0.1227, 0.4657, 0.6632], ["H", "2a", 0.1541, 0.6421, 0.5777], ["H", "2a", 0.1885, 0.2713, 0.9099], ["H", "2a", 0.2805, 0.4419, 0.0787], ["H", "2a", 0.3988, 0.2905, 0.3258], ["H", "2a", 0.3642, 0.893, 0.4628], ["H", "2a", 0.4122, 0.2394, 0.5568], ["H", "2a", 0.4876, 0.5496, 0.3009], ["H", "2a", 0.4878, 0.2894, 0.8164], ["O", "2a", 0.124, 0.7131, 0.2944], ["O", "2a", 0.2836, 0.2997, 0.569], ["O", "2a", 0.4216, 0.3687, 0.3145], ["O", "2a", 0.4092, 0.7831, 0.993], ["O", "2a", 0.4375, 0.1372, 0.8871], ["O", "2a", 0.456, 0.9751, 0.2626], ["O", "2a", 0.5079, 0.1037, 0.5255], ["N", "2a", 0.4402, 0.1486, 0.3204]], "relaxed_in": "r²SCAN+rVV10", "starting_structure": "a measured one from the Crystallography Open Database"}, "ground_state": {"method": "r²SCAN+rVV10", "program": "our DFT code", "energy_above_hull_meV_per_atom": 275, "magnetic_order": "none"}, "notes_on_the_results": {"notes": ["The remaining notes are on the crystal's structure and ground state.", "Its volume ends 5% smaller than in the measured structure from which it began. The calculation leaves out thermal and zero-point expansion."]}, "run_times": {"this_property": ["Our DFT code, r²SCAN+rVV10 single point with Bader charges (74 atoms, 72 k-points): 69 s on 16 vCPUs (Intel Xeon)."]}}